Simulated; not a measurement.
{"formula": "BaZrO3", "space_group": "I4/mcm", "property": "point defect", "of": {"defect": "interstitial Zr"}, "method": {"name": "DD-RSH-CAM supercell at one k-point, with the atoms held where r²SCAN left them after a search in PBEsol, and corrected for its size", "program": "VASP 6.6.1, with our DFT code for the band gap and the permittivities, and pydefect 0.10.1 for the correction", "known_error": "This sort of defect wasn't checked systematically, but donors' levels deeper than 0.1 eV were 0.4 eV from measured ones on average, and anion vacancies' 0.2 eV."}, "notes": ["Where Zr has a partly filled d or f shell, its levels are less sure, since its structures and spins are r²SCAN's, and a hybrid too can misplace such a shell.", "Each charge's spin was chosen in PBEsol, at a k-point that splits degenerate levels, so a higher one may be the true one. Only its likeliest places were calculated, so a lower one may have been missed. Only the nearest neighbours are listed, so longer bonds may be left out.", "The remaining notes are on the crystal's structure and ground state.", "The gap in r²SCAN is typically 20 to 30% too narrow, by our tests."], "structure": {"cell": {"a": 5.946, "c": 8.412}, "sites": [["Ba", "4b", 0, 0.5, 0.25], ["Zr", "4c", 0, 0, 0], ["O", "4a", 0, 0, 0.25], ["O", "8h", 0.2429, 0.7429, 0]], "relaxed_in": "r²SCAN", "starting_structure": "a calculated one from the Materials Project"}, "values": {"host_band_gap_eV": 5.82, "stable_charges": [4, 3, 2, 0, -1, -2], "further_charges_may_be_stable": true, "transition_levels": [{"charges": "+4/+3", "above_valence_band_eV": 4.08, "below_conduction_band_eV": 1.74}, {"charges": "+3/+2", "above_valence_band_eV": 4.71, "below_conduction_band_eV": 1.11}, {"charges": "+2/0", "above_valence_band_eV": 4.91, "below_conduction_band_eV": 0.92}, {"charges": "0/-1", "above_valence_band_eV": 5.16, "below_conduction_band_eV": 0.66}, {"charges": "-1/-2", "above_valence_band_eV": 5.49, "below_conduction_band_eV": 0.33}]}, "ground_state": {"method": "r²SCAN", "program": "our DFT code", "energy_above_hull_meV_per_atom": 0, "magnetic_order": "none"}, "notes_on_the_results": {"notes": ["Charges from +4 to −2 were calculated, in a supercell of 60 atoms whose images lie 10.3 Å apart. There, at one mean-value k-point, away from Γ, VASP relaxed 21 defect structures with PBEsol, and then, with r²SCAN, the best at each charge that the defect held. A relaxation stops, often at its first step in the second functional, once it is predicted to gain under 4 meV more in the first or 8 meV in the second, and that gain is counted. One that runs out of steps may have up to 50 meV left. The size correction (after Kumagai and Oba) uses a static permittivity of 53.", "VASP then ran DD-RSH-CAM on seven of the defect's structures and on the perfect cell, with the atoms held. Those are the states that were stable in r²SCAN or might become so, and the hybrid hasn't tested any other charge. The valence-band top is the perfect cell's highest level, moved by r²SCAN's step from its k-point to the true top, and the gap of 5.8 eV is DD-RSH-CAM's by our DFT code. DD-RSH-CAM's share of exact exchange falls from 100% at short range to 22% at long range, which is the inverse of the crystal's electronic permittivity, and is half way between at 0.3 Å. Where a band edge is made of d levels whose shell isn't full, DD-RSH-CAM's gap can be far too wide: by 1 to 3 eV in the monoxides from MnO to NiO (Liu et al., 2020, J. Phys.: Condens. Matter 32, 015502). In our tests it is 0.7 eV too wide in TiO₂, whose shell is empty, and in LiCoO₂, whose cobalt has no moment, it is 6.5 eV where HSE06 gives 4.2.", "As the Fermi level rises through the gap, the defect's charge goes from +4 to +3, then +2, then 0, then −1, then −2. (+4/+3) lies 4.08 eV above the valence-band top and 1.74 eV below the conduction-band bottom. (+3/+2) lies 4.71 eV above the valence-band top and 1.11 eV below the conduction-band bottom. (+2/0) lies 4.91 eV above the valence-band top and 0.92 eV below the conduction-band bottom. It takes more than one electron at once, but there the charge +1 lies 0.09 eV higher, so near that a negative U isn't shown. (0/−1) lies 5.16 eV above the valence-band top and 0.66 eV below the conduction-band bottom. (−1/−2) lies 5.49 eV above the valence-band top and 0.33 eV below the conduction-band bottom.", "Counting from the valence-band top, the study from r²SCAN's energies, in HSE06's gap of 4.7 eV, has (+4/+3) at 3.55 eV; (+3/+1) at 4.02 eV; (+1/0) at 4.07 eV; (0/−1) at 4.23 eV; (−1/−2) at 4.50 eV. That puts (+4/+3) 1.15 eV, (+3/+1) 0.68 eV, (+1/0) 0.63 eV, (0/−1) 0.47 eV and (−1/−2) 0.20 eV below HSE06's conduction-band bottom.", "At a charge of +4, it has 5 O at 1.94 to 2.18 Å, and one Ba atom has moved 1.0 Å away from it. At a charge of +3, with one unpaired electron and 62% of the atoms' spin on one Zr, it has 4 O at 2.03 Å, and 2 Ba atoms have moved 0.7 Å away from it. At a charge of +2, it has 4 O at 2.06 Å, and 2 Ba atoms have moved 0.8 Å away from it. At a charge of 0, with two unpaired electrons and 73% of the atoms' spin on one Zr, it has 4 O at 2.28 Å and 2 Ba at 2.67 to 2.69 Å. At a charge of −1, with three unpaired electrons and 62% of the atoms' spin on one Zr, it has 4 O at 2.29 Å and 2 Ba at 2.77 Å."]}, "run_times": {"this_property": ["Our DFT code, r²SCAN DFPT permittivity and Born charges with their ground state (10 atoms, 75 k-points, further k-points of its own for the field's response): 11 s on 4 vCPUs (AMD EPYC).", "Our DFT code, RPA@r²SCAN dielectric matrix at one q-point with its ground state (10 atoms, 4 k-points, 1,334 empty bands, 150 eV screening cutoff): 26 s on 16 vCPUs (AMD EPYC).", "Our DFT code, DD-RSH-CAM single point (10 atoms, 75 k-points): 21 s on 16 vCPUs (AMD EPYC).", "Our DFT code, r²SCAN single point, 2 runs (10 atoms): 7 s (75 k-points) and 11 s (245 k-points) on 4 vCPUs (AMD EPYC).", "Our DFT code, HSE06 single point (10 atoms, 75 k-points): 12 s on 16 vCPUs (AMD EPYC).", "Our DFT code, r²SCAN single point with band energies (10 atoms, 5×5×5 k-mesh, bands at 4 k-points): 5 s on 4 vCPUs (AMD EPYC).", "Our DFT code, r²SCAN DFPT Γ-point phonons, permittivity and Born charges with their ground state (10 atoms, 75 k-points, further k-points of its own for the field's response): 11 s on 16 vCPUs (AMD EPYC).", "pydefect, finite-size charge corrections, 29 runs: 1 to 3 s each on 4 vCPUs, summing to 61 s.", "Its runs, timed or not, include those on the perfect crystal, and the semilocal search for the defect's structures."]}}